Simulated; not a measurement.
{"formula": "La2YP3", "space_group": "I4/mmm", "property": "orbital make-up of the electronic states", "method": {"name": "r²SCAN+rVV10, with Löwdin's projections of the states", "program": "our DFT code", "known_error": "In our tests on 61 crystals, our DFT code and VASP agreed within 0.05 eV on a centre and 1 point on a share nine times in ten, but another choice of orbitals often changes a share by 10 to 60% of itself, and typically moves a centre by 0.1 eV, or by 0.3 for an early metal's d and 0.7 for a metal's p."}, "notes": ["Our DFT code projects the states on free atoms' orbitals, made orthogonal by Löwdin's method, and our own script averages over energy, so counts and shares are approximate.", "A shell's centre is the mean energy of the middle 80% of its filled states, over all its element's atoms, and its marks are the means around their 10% and 90% points. Its count includes its share of the bonds, so a formally empty shell has one too.", "Energies are from the Fermi level, and states are counted down to −12 eV, or −17 for La 5d, Y 4d and P 3p. A shell may have gaps between its marks, so its centre is a mean and needn't be a level. Weight in a distant band can pull a mark far out, and the centre too.", "Densities of states are of both spins, and are converged to about 5%, except beside narrow peaks and in dips. Those at the Fermi level are averaged over about 0.1 eV, so beside a steep edge they take in its tail.", "The rest of the states lies in shells that aren't named, such as most elements' outer s, or in no orbital, as between the atoms. Most metals' empty p shells aren't projected on, so their neighbours' counts and shares take in part of that weight.", "The d shells of La and Y are wide enough to take in part of the neighbours' states, so their weight in the filled states and at the Fermi level can be too high.", "The f shell of La is empty in the free atom, so its count is mixed in from other states, and its weight in the filled states and at the Fermi level depends much on the projection."], "caution": "The crystal's structure or ground state is in some doubt; see the notes after the results.", "values": {"filled_shells": {"La 5d": {"electrons_per_atom": 2.0, "centre_eV": null, "lower_mark_eV": null, "upper_mark_eV": -0.9}, "La 4f": {"electrons_per_atom": 0.2, "centre_eV": -1.26, "lower_mark_eV": -4.6, "upper_mark_eV": -0.5}, "Y 4d": {"electrons_per_atom": 1.8, "centre_eV": null, "lower_mark_eV": null, "upper_mark_eV": -1.0}, "P 3p": {"electrons_per_atom": 4.0, "centre_eV": -1.69, "lower_mark_eV": -2.9, "upper_mark_eV": -0.8}}, "states_at_the_fermi_level_per_eV_per_atom": 0.038, "mean_states_per_eV_per_atom_in_ranges_from_the_fermi_level": {"−1.5 to 0 eV": 0.8, "−0.3 to 0 eV": 0.072, "0 to 0.3 eV": 0.037, "0 to 1.5 eV": 0.17}, "shares_at_the_fermi_level_percent": {"P 3p": 56, "La 5d": 24, "Y 4d": 9, "La 4f": 9, "the rest": 2}, "states_at_the_fermi_level_per_eV_per_atom_of_its_element": {"La 5d": 0.027, "La 4f": 0.01, "Y 4d": 0.02, "P 3p": 0.042}}, "structure": {"cell": {"a": 4.201, "c": 17.76}, "sites": [["La", "4e", 0, 0, 0.3351], ["Y", "2a", 0, 0, 0], ["P", "2b", 0, 0, 0.5], ["P", "4e", 0, 0, 0.1623]], "relaxed_in": "r²SCAN+rVV10", "starting_structure": "a calculated one from the Alexandria database"}, "ground_state": {"method": "r²SCAN+rVV10", "program": "our DFT code", "energy_above_hull_meV_per_atom": 36, "magnetic_order": "none"}, "notes_on_the_results": {"notes": ["Part of La 5d lies far down, among the s bands, which pull its lower mark down to −8.9 eV, and can pull its centre too, which comes out at −2.51 eV, so neither is given as a value.", "Part of Y 4d lies far down, among the s bands, which pull its lower mark down to −8.4 eV, and can pull its centre too, which comes out at −2.32 eV, so neither is given as a value.", "Within 1.5 eV of the Fermi level the density of states, per eV and atom and averaged over about 0.1 eV, is highest (1.62) at the lower end of that range. Within 1.5 eV of the Fermi level it is lowest (0.023) at +0.05 eV.", "The remaining notes are on the crystal's structure and ground state.", "The ground state's bands, in r²SCAN+rVV10, touch or overlap only slightly, and that functional can close a real gap."]}, "run_times": {"this_property": ["Our DFT code, r²SCAN+rVV10 single point with density of states (6 atoms, 9×9×9 k-mesh, 16×16×16 k-mesh for the density of states): 18 s on 16 vCPUs (Intel Xeon)."]}}